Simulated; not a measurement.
{"material": "amorphous Ta₇₃Ni₂₇", "nominal_atomic_percent": {"Ni": 27.0, "Ta": 73.0}, "how_its_cells_were_made": "The learned potential PET-MAD-S 1.6 cooled 6 melts of about 100 atoms (starting temperature 2500 to 2800 K) at 19 to 22 K/ps, with its pressure corrected to DFT's, to 45% of their starting temperature, and then to 300 K in a few ps. VASP, in r²SCAN at one k-point, without spin, then relaxed each glass's atoms and volume at 0 K. So fast a quench leaves more disorder than a real glass has, and the composition may really crystallise or unmix.", "cell": "Number 6 of 6. One cell's values scatter about the glass's.", "atoms_in_the_cell": {"Ni": 27, "Ta": 74}, "structure": {"method": "A learned potential's quench, relaxed in r²SCAN by VASP.", "cubic_cell_side_angstrom": 11.816, "positions_angstrom": {"Ni": [[4.43, 3.39, 0.33], [3.32, 4.44, 2.35], [9.31, 7.16, 0.69], [2.4, 7.89, 8.94], [2.72, 4.11, 5.35], [9.83, 3.99, 3.34], [2.29, 4.75, 11.5], [0.33, 0.84, 8.07], [10.27, 8.6, 10.76], [8.42, 10.0, 10.18], [8.48, 7.76, 5.34], [3.81, 10.83, 5.93], [4.44, 5.84, 0.08], [2.75, 0.64, 7.63], [8.79, 10.27, 5.32], [10.82, 6.03, 2.2], [11.14, 3.75, 8.54], [0.97, 6.98, 11.04], [9.83, 8.42, 3.13], [1.83, 0.17, 9.83], [6.87, 6.74, 0.44], [0.61, 4.81, 6.7], [4.55, 0.68, 0.63], [0.22, 3.8, 10.8], [0.34, 0.91, 1.64], [2.07, 9.26, 5.02], [5.84, 8.73, 11.22]], "Ta": [[5.92, 4.73, 7.61], [1.47, 11.69, 5.28], [7.97, 11.56, 7.75], [6.57, 9.56, 6.14], [7.18, 9.26, 3.41], [9.38, 3.25, 10.68], [11.58, 1.21, 10.84], [4.15, 2.8, 7.48], [5.01, 7.43, 2.12], [3.45, 5.66, 7.16], [7.26, 0.13, 1.77], [7.97, 9.29, 0.77], [5.06, 4.2, 4.71], [3.2, 8.13, 11.61], [0.96, 9.58, 10.5], [9.64, 1.77, 8.18], [8.46, 4.34, 8.22], [5.22, 0.05, 7.71], [4.84, 6.97, 9.53], [6.34, 9.31, 8.85], [6.19, 11.47, 10.61], [10.46, 5.81, 10.53], [6.82, 2.43, 0.23], [10.69, 0.01, 6.21], [8.76, 1.2, 4.82], [5.85, 6.95, 4.93], [9.07, 8.93, 7.74], [4.05, 8.49, 7.07], [7.99, 6.59, 2.85], [6.17, 11.79, 4.44], [11.61, 8.05, 8.75], [0.35, 10.56, 2.98], [2.24, 2.26, 0.35], [1.29, 5.54, 9.07], [1.78, 6.23, 1.57], [1.06, 2.43, 6.18], [11.78, 3.79, 1.4], [2.06, 2.44, 3.26], [10.47, 10.85, 0.38], [4.08, 4.23, 9.8], [0.7, 4.71, 4.06], [11.04, 9.09, 5.69], [9.56, 11.05, 2.98], [4.04, 1.38, 10.09], [2.16, 11.12, 0.43], [3.78, 10.17, 9.71], [10.62, 10.88, 9.09], [6.87, 2.31, 6.33], [1.68, 2.72, 9.1], [11.27, 1.87, 3.89], [8.17, 7.32, 10.01], [3.18, 11.7, 3.06], [5.0, 10.17, 1.34], [4.89, 2.08, 2.6], [9.61, 1.82, 1.39], [4.51, 9.29, 4.19], [10.16, 3.49, 6.0], [3.95, 1.51, 5.24], [8.73, 0.64, 10.7], [6.72, 2.24, 9.17], [7.04, 7.05, 7.47], [7.85, 4.95, 5.34], [0.52, 7.67, 3.69], [6.81, 4.86, 10.61], [7.49, 2.88, 3.17], [11.58, 8.36, 1.1], [1.26, 7.24, 6.44], [5.89, 4.74, 1.9], [1.46, 10.2, 7.67], [3.12, 6.65, 4.28], [8.73, 4.66, 1.07], [2.51, 8.95, 2.28], [10.27, 6.21, 7.5], [10.29, 6.18, 4.71]]}}, "density": {"method": "The volume that VASP's r²SCAN gave after the learned potential's quench.", "known_error": "Against 31 measured amorphous metals it was 3% high on average, and its root-mean-square error in a change was 9%.", "g_per_cm3": 15.1}, "resistivity": {"method": "Calculated by the Kubo–Greenwood formula, in r²SCAN without spin, by our plane-wave PAW DFT code, at 500 eV on a shifted 3×3×3 mesh. The formula's delta function is broadened to a half-width of 0.1 eV at 1/e of its height. The conductivity is averaged over the axes. The structure is VASP's relaxed one, with no thermal motion, so the temperature enters only by the Fermi function. Spin–orbit coupling, localisation beyond the cell, and a real sample's impurities, voids and surfaces are left out.", "known_error": "It narrowly missed our bar on 93 measured amorphous metals with under 40% of Mn, Fe and Co. It was about 10% low on average, and the root-mean-square error of the logarithm was 26% (32% among films), against 53% for one constant. By a split made afterwards, the 71 that are based on transition metals give 21% against 28%, with 83% of clearly different pairs in the right order, where our bar is 85%. All ten that measure over 300 µΩ cm came out at 0.4 to 0.7 of that. Only one of the 93 held nitrogen, and none was a boride or phosphide of an early transition metal.", "at_300_k_microohm_cm": 147.0, "at_other_broadenings_microohm_cm": {"0.05 eV": 153.0, "0.2 eV": 144.0, "0.4 eV": 142.0}, "notes_on_the_results": {"cautions": ["Among the checked alloys that were calculated at 100 to 200 µΩ cm, one constant did as well as this method (22%), so a small difference from another such alloy may not be real."]}}, "density_of_states": {"method": "Our sums over the same levels, in r²SCAN without spin, by our plane-wave PAW DFT code, each broadened by exp(−x²/s²) with s = 0.15 eV, and counting both spins.", "known_error": "It wasn't checked against measurements. A measured Sommerfeld coefficient is larger than the bare one, by the electrons' coupling to vibrations and spins.", "at_the_fermi_level_per_ev_and_atom": 0.85}, "run_times": ["r²SCAN ground state and Kubo–Greenwood sums in our DFT code (101 atoms): 280 s on 16 vCPUs (AMD EPYC)."]}